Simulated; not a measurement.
{"material": "amorphous W₇₆B₂₄", "nominal_atomic_percent": {"B": 24.0, "W": 76.0}, "how_its_cells_were_made": "The learned potential PET-MAD-S 1.6 cooled 6 melts of about 100 atoms (starting temperature 4500 K) at 120 K/ps, with its pressure corrected to DFT's, to 45% of their starting temperature, and then to 300 K in a few ps. VASP, in r²SCAN at one k-point, without spin, then relaxed each glass's atoms and volume at 0 K. So fast a quench leaves more disorder than a real glass has, and the composition may really crystallise or unmix.", "cell": "Number 5 of 6. One cell's values scatter about the glass's.", "atoms_in_the_cell": {"B": 24, "W": 76}, "structure": {"method": "A learned potential's quench, relaxed in r²SCAN by VASP.", "cubic_cell_side_angstrom": 11.156, "positions_angstrom": {"B": [[9.79, 9.3, 7.92], [3.05, 7.18, 8.06], [7.78, 1.69, 3.19], [1.39, 1.41, 8.91], [6.07, 10.89, 0.8], [5.52, 5.13, 7.86], [0.25, 6.37, 5.16], [10.67, 4.88, 4.43], [8.97, 4.86, 8.81], [8.84, 1.55, 10.93], [8.45, 8.87, 0.61], [5.38, 2.58, 10.54], [6.75, 10.7, 6.23], [4.63, 9.74, 0.64], [8.94, 2.55, 6.32], [9.5, 7.43, 1.06], [2.17, 3.78, 2.46], [7.0, 7.59, 4.44], [10.23, 10.18, 2.63], [0.67, 1.12, 3.55], [7.39, 6.5, 3.14], [2.96, 4.55, 10.65], [1.59, 8.66, 10.93], [10.37, 10.69, 5.85]], "W": [[1.64, 4.43, 5.41], [7.44, 3.52, 10.15], [8.58, 8.61, 2.9], [6.54, 1.86, 1.19], [1.09, 5.76, 2.99], [0.07, 3.14, 3.11], [8.73, 3.57, 4.3], [1.28, 6.46, 7.22], [7.18, 6.3, 9.33], [9.51, 0.51, 4.03], [7.53, 9.13, 8.0], [3.26, 4.77, 8.17], [9.3, 7.85, 9.97], [3.5, 9.26, 9.91], [4.61, 3.57, 6.0], [2.95, 2.54, 9.86], [3.3, 5.73, 1.42], [2.95, 0.07, 8.22], [1.47, 10.41, 2.72], [2.95, 9.01, 6.78], [11.09, 2.17, 10.35], [4.99, 7.43, 0.19], [9.04, 6.49, 4.94], [8.27, 10.96, 1.41], [9.49, 10.71, 9.88], [9.28, 5.23, 11.1], [1.4, 10.98, 10.59], [11.1, 8.19, 3.47], [0.09, 8.56, 6.12], [9.4, 6.96, 7.5], [11.09, 2.0, 5.68], [6.95, 1.86, 5.67], [8.74, 0.34, 7.12], [4.13, 6.33, 6.14], [1.09, 4.17, 0.47], [4.35, 0.35, 2.27], [3.69, 9.76, 4.04], [6.69, 11.01, 3.95], [4.06, 3.14, 1.25], [5.97, 9.15, 2.32], [4.36, 0.53, 10.7], [7.35, 6.87, 0.93], [9.51, 5.67, 2.52], [5.55, 2.53, 3.56], [9.23, 2.47, 8.56], [6.95, 0.75, 9.85], [6.78, 6.83, 6.59], [0.18, 11.14, 7.86], [4.48, 0.56, 5.78], [3.81, 4.74, 3.77], [2.73, 2.07, 4.0], [5.01, 7.0, 3.24], [2.85, 8.49, 1.58], [0.84, 3.53, 8.23], [10.22, 4.49, 6.65], [10.76, 9.32, 0.71], [5.37, 10.53, 8.09], [2.52, 6.65, 10.13], [7.55, 4.29, 7.14], [2.5, 2.17, 6.83], [10.64, 0.87, 1.4], [5.26, 2.42, 8.28], [2.33, 7.47, 4.58], [1.49, 10.91, 5.35], [8.52, 9.15, 5.56], [8.95, 2.97, 1.6], [5.05, 4.84, 10.22], [6.38, 4.71, 2.02], [1.94, 1.66, 1.38], [6.62, 9.28, 10.49], [0.57, 8.63, 8.95], [5.07, 7.63, 8.49], [5.55, 8.91, 5.66], [11.1, 5.65, 9.31], [0.43, 6.85, 0.65], [6.5, 5.04, 4.68]]}}, "density": {"method": "The volume that VASP's r²SCAN gave after the learned potential's quench.", "known_error": "Against 31 measured amorphous metals it was 3% high on average, and its root-mean-square error in a change was 9%.", "g_per_cm3": 17.0}, "resistivity": {"method": "Calculated by the Kubo–Greenwood formula, in r²SCAN without spin, by our plane-wave PAW DFT code, at 500 eV on a shifted 3×3×3 mesh. The formula's delta function is broadened to a half-width of 0.1 eV at 1/e of its height. The conductivity is averaged over the axes. The structure is VASP's relaxed one, with no thermal motion, so the temperature enters only by the Fermi function. Spin–orbit coupling, localisation beyond the cell, and a real sample's impurities, voids and surfaces are left out.", "known_error": "It narrowly missed our bar on 93 measured amorphous metals with under 40% of Mn, Fe and Co. It was about 10% low on average, and the root-mean-square error of the logarithm was 26% (32% among films), against 53% for one constant. By a split made afterwards, the 71 that are based on transition metals give 21% against 28%, with 83% of clearly different pairs in the right order, where our bar is 85%. All ten that measure over 300 µΩ cm came out at 0.4 to 0.7 of that. Only one of the 93 held nitrogen, and none was a boride or phosphide of an early transition metal.", "at_300_k_microohm_cm": 158.0, "at_other_broadenings_microohm_cm": {"0.05 eV": 174.0, "0.2 eV": 156.0, "0.4 eV": 149.0}, "notes_on_the_results": {"cautions": ["Among the checked alloys that were calculated at 100 to 200 µΩ cm, one constant did as well as this method (22%), so a small difference from another such alloy may not be real."]}}, "density_of_states": {"method": "Our sums over the same levels, in r²SCAN without spin, by our plane-wave PAW DFT code, each broadened by exp(−x²/s²) with s = 0.15 eV, and counting both spins.", "known_error": "It wasn't checked against measurements. A measured Sommerfeld coefficient is larger than the bare one, by the electrons' coupling to vibrations and spins.", "at_the_fermi_level_per_ev_and_atom": 0.47}, "run_times": ["r²SCAN ground state and Kubo–Greenwood sums in our DFT code (100 atoms): 168 s on 16 vCPUs (AMD EPYC)."]}